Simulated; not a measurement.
{"formula": "ZrTi2Au", "space_group": "P4_2/mmc", "property": "Mössbauer parameters", "of": {"nucleus": "197Au"}, "method": {"name": "r²SCAN", "program": "dft", "known_error": "Those of linear gold(I) were 11 to 38% too small, and those of square-planar gold(III) up to 1.9 mm/s off, most of all where the measured one is near zero. These runs use the DFT code's usual PAW data, as the ground state did."}, "notes": ["The hyperfine field rests on the calculated magnetic order, leaves out its orbital and dipolar parts, which can be as large, and isn't given as a value. It has hardly been tested at this nucleus, and may be several times off.", "Spin–orbit coupling is left out, which can move the gradients at and beside Au. In our tests it moved some heavy elements' by next to nothing, and Bi's in Bi₂Se₃ by over half.", "The gradients are those of the magnetic state, whose order, uneven filling of the orbitals or slight distortion can give a site a gradient or an asymmetry that the structure's symmetry forbids.", "The line was fitted to shifts from −1.47 to +2.45 mm/s, so one outside that range may be further off."], "caution": "The crystal's structure or ground state is in some doubt; see the notes after the results.", "values": {"sites": {"Au": {"isomer_shift_mm_per_s": null, "quadrupole_splitting_mm_per_s": -0.34, "Vzz_1e21_V_per_m2": -3.09, "asymmetry": 0.39, "Vzz_axis": "at right angles to c", "contact_hyperfine_field_T": null}}}, "structure": {"cell": {"a": 5.239, "c": 5.274}, "sites": [["Zr", "2e", 0, 0, 0.25], ["Ti", "4k", 0.2564, 0.5, 0.5], ["Au", "2c", 0, 0.5, 0]], "relaxed_in": "r²SCAN", "starting_structure": "a calculated one from the Open Quantum Materials Database"}, "ground_state": {"method": "r²SCAN", "program": "dft", "energy_above_hull_meV_per_atom": 52, "magnetic_order": "antiferromagnetic"}, "notes_on_the_results": {"notes": ["The parameters are for atoms at rest. Velocities are for the γ ray of 77.3 keV. The splitting has the sign of eQVzz, for the ground level's tabulated quadrupole moment Q of +547 mb (Stone, IAEA, INDC(NDS)-0833, 2021).", "At Au the isomer shift comes out as +5.48 mm/s.", "At Au the calculation gives a contact hyperfine field of zero.", "By Löwdin's projections in the DFT code, Au's d orbitals hold 9.45 electrons, and dxy + dx²−y² − (dxz + dyz)/2 − dz² is 0.00, with z along the axis of Vzz. These counts move charge from anions to cations, so they compare only between sites with like neighbours, and to about 0.03 electron. A positive imbalance makes Vzz more positive, but uneven p orbitals, which aren't counted, often outweigh it.", "The isomer shift is against a source in Pt, from the density at the nucleus by a straight line that is fitted to the measured shifts of 12 sites. It misses those by nearly a fifth of their range, so the shift isn't given as a value.", "The remaining notes are on the crystal's structure and ground state.", "DFT often gives a metal weak moments that the real one lacks, so this one's may not be real."]}, "run_times": {"this_property": ["r²SCAN single point with electric field gradients (16 atoms, 648 k-points, spin-polarised): 65 s on 16 vCPUs (Intel Xeon).", "r²SCAN single point with electric field gradients on a coarser k-mesh as a check (16 atoms, 300 k-points, spin-polarised): 5.8 min on 4 vCPUs (Intel Xeon).", "r²SCAN single point (16 atoms, 300 k-points, spin-polarised): 23 s on 16 vCPUs (AMD EPYC).", "Together these used 47 vCPU-minutes."]}}